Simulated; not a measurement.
{"formula": "GaSiAsSe", "space_group": "P3m1", "property": "lattice thermal conductivity", "of": {"temperature_K": 300}, "method": {"name": "the phonons' Boltzmann equation with three-phonon, four-phonon and isotope scattering, and wave-like tunnelling between branches, on forces from r²SCAN+rVV10", "program": "The DFT code, phono3py 4.13 and FourPhonon 1.3, with our own scripts for the force constants", "known_error": "In our test of r²SCAN+rVV10 near 300 K on 14 crystals of layers or chains, and none of molecules, it was typically a factor of 1.4 from the measured value, and mostly too high."}, "notes": ["The conductivity is a mean over directions, for the perfect lattice as it is at 0 K, whether or not that survives to this temperature.", "The force constants were fitted to the forces in 150 randomly displaced supercells, with Born charges found by perturbation theory with r²SCAN.", "Across weak bonds the value is the least sure: in three layered crystals, other random supercells moved it by 11 to 24%, and the ratio of the best direction to the worst by up to 37%.", "The strongest bonds set the cubic forces' share, which says little of a loosely held atom.", "The carriers' medians are weighted by the heat that each mode carries, and that of the free path needn't be the product of the other two. These medians follow whichever modes still carry the heat, so more scattering can raise them.", "The carriers' speed along a direction is only its part that way, and the figures that name no direction are of the mean.", "Branches are counted from the lowest at each wavevector.", "The phonons' mesh has 3,969 wavevectors, and a listed mode's share of the heat is that of all its equivalent wavevectors together. The modes nearest Γ also stand for the longer waves that the mesh misses, so their shares, and those of the lowest frequencies, depend on the mesh.", "The grains' walls are taken to scatter every phonon. The values by axis within one grain include tunnelling.", "The crystal is taken as perfectly ordered, and any mixing of its elements on one kind of site, as in a solid solution, would usually lower the conductivity, and greatly if their masses differ widely.", "Wavevectors q are in the reciprocal axes of the conventional cell."], "caution": "Some of these results are doubtful; see the notes after them.", "values": {"conductivity_W_per_m_K": 26, "conductivity_by_axis_W_per_m_K": {"a": 38, "b": 38, "c": 2.2}, "isotopically_pure_conductivity_W_per_m_K": 27, "conductivity_in_100_nm_grains_W_per_m_K": 11, "conductivity_by_axis_within_one_100_nm_grain_W_per_m_K": {"a": 16, "b": 16, "c": 0.9}, "frequency_below_which_heat_is_carried_in_100_nm_grains_cm-1": {"50%": 81, "90%": 137}, "percent_of_heat_by_the_lowest_three_branches_in_100_nm_grains": 56, "lattice_thermal_diffusivity_mm2_per_s": 16, "isochoric_heat_capacity_MJ_per_m3_K": 1.57, "heat_carriers": {"median_free_path_nm": 150, "median_speed_km_per_s": 2.5, "median_lifetime_ps": 48, "percent_of_heat_capacity_that_carries_half_the_heat": 2.7}, "heat_carriers_along_the_best_direction": {"median_speed_km_per_s": 2.2, "median_lifetime_ps": 46, "percent_of_heat_capacity_that_carries_half_the_heat": 1.8}, "heat_carriers_along_the_worst_direction": {"median_speed_km_per_s": 1.1, "median_lifetime_ps": 94, "percent_of_heat_capacity_that_carries_half_the_heat": 0.18}, "frequency_below_which_heat_is_carried_cm-1": {"50%": 59, "90%": 123}, "percent_of_heat_by_frequency_cm-1": {"0 to 20": 5, "20 to 40": 20, "40 to 60": 25, "60 to 80": 15, "80 to 100": 12, "100 to 120": 11, "120 to 140": 7, "over 140": 5}, "percent_of_heat_by_branch": {"1": 16, "2": 25, "3": 28, "4": 15, "5": 13, "6": 2, "7 to 12": 1}, "modes_that_carry_the_most_heat": [{"branch": 3, "at": "q = (1/21, 0, 0)", "equivalent_wavevectors": 6, "frequency_cm-1": 26, "speed_km_per_s": 5.1, "lifetime_ps": 270, "percent_of_heat": 3.7}, {"branch": 3, "at": "q = (1/21, 0, 1/9)", "equivalent_wavevectors": 6, "frequency_cm-1": 26, "speed_km_per_s": 4.8, "lifetime_ps": 340, "percent_of_heat": 3.5}, {"branch": 3, "at": "q = (1/21, 1/21, 1/9)", "equivalent_wavevectors": 12, "frequency_cm-1": 44, "speed_km_per_s": 4.4, "lifetime_ps": 130, "percent_of_heat": 1.8}, {"branch": 3, "at": "q = (0, 1/21, 1/9)", "equivalent_wavevectors": 6, "frequency_cm-1": 28, "speed_km_per_s": 4.9, "lifetime_ps": 120, "percent_of_heat": 1.3}, {"branch": 3, "at": "q = (1/21, 1/21, 0)", "equivalent_wavevectors": 6, "frequency_cm-1": 43, "speed_km_per_s": 4.5, "lifetime_ps": 160, "percent_of_heat": 1.2}, {"branch": 3, "at": "q = (1/21, 1/21, 2/9)", "equivalent_wavevectors": 12, "frequency_cm-1": 45, "speed_km_per_s": 4.2, "lifetime_ps": 85, "percent_of_heat": 1.0}, {"branch": 3, "at": "q = (2/21, 0, 1/9)", "equivalent_wavevectors": 6, "frequency_cm-1": 49, "speed_km_per_s": 4.5, "lifetime_ps": 130, "percent_of_heat": 0.9}, {"branch": 2, "at": "q = (0, 1/21, 1/9)", "equivalent_wavevectors": 6, "frequency_cm-1": 16, "speed_km_per_s": 2.9, "lifetime_ps": 230, "percent_of_heat": 0.9}], "heat_capacity_weighted_anharmonic_linewidth_percent_of_frequency": 0.53, "cubic_forces_at_classical_thermal_displacements_percent_of_harmonic": 16, "four_phonon_percent_of_heat_carrying_phonons_scattering": 8, "tunnelling_percent_of_conductivity": 0}, "structure": {"cell": {"a": 3.72, "c": 7.941}, "sites": [["Ga", "1a", 0, 0, 0], ["Si", "1a", 0, 0, 0.2999], ["As", "1b", "1/3", "2/3", 0.4336], ["Se", "1c", "2/3", "1/3", 0.8538]], "relaxed_in": "r²SCAN+rVV10", "starting_structure": "a calculated one from the Alexandria database"}, "ground_state": {"method": "r²SCAN+rVV10", "program": "dft", "energy_above_hull_meV_per_atom": 39, "magnetic_order": "none"}, "notes_on_the_results": {"notes": ["The conductivity would be 10% higher without four-phonon scattering, and 12% lower in the relaxation-time approximation.", "Our own correction for the longest sound waves, which phono3py's mesh samples poorly, gives 5% of the conductivity.", "By the fitted force constants, the lowest optical mode at Γ is 68 cm⁻¹, moving the atoms mostly perpendicular to c, with 44% of its kinetic energy on As, 21% on Se, 20% on Ga and 15% on Si; and the lowest mode of the waves that double the cell, at A, is 18 cm⁻¹, moving the atoms mostly perpendicular to c, with 32% of its kinetic energy on Se, 29% on Ga, 28% on As and 11% on Si. Under 40 cm⁻¹ the fit can be off by tens of cm⁻¹, and can hide a weak instability. A mode can be low because its atoms are heavy, so these shares needn't show which atom is held most loosely.", "A separate calculation of its harmonic spectrum, by frozen waves, found no imaginary mode at its own wavevectors.", "The remaining notes are on the crystal's structure and ground state.", "At its size, the gap in r²SCAN+rVV10 is typically 20 to 40% too narrow, by our tests, and can be under half the real one."]}, "run_times": {"this_property": ["Drawing of randomly displaced supercells: 1 s on 4 vCPUs (AMD EPYC).", "r²SCAN+rVV10 single point, 56 runs: from 8 s (32 atoms, 12 k-points) to 26 s (32 atoms, 36 k-points) on 16 vCPUs, summing to 11 min.", "r²SCAN+rVV10 single point, 98 runs: from 8 s (20 atoms, 12 k-points) to 29 s (24 atoms, 12 k-points) on 4 vCPUs (AMD EPYC), summing to 28 min.", "r²SCAN DFPT permittivity and Born charges with their ground state (4 atoms, 243 k-points, 1,125-point k-mesh for the density and further k-points of its own for the field's response): 61 s on 4 vCPUs (AMD EPYC).", "phono3py and FourPhonon, phonon Boltzmann transport with three-phonon scattering and randomly sampled four-phonon processes, after a fit of force constants to given forces (4 atoms, 3,969 three-phonon q-points): 5.8 min on 16 vCPUs (AMD EPYC).", "Together these used 6.4 vCPU-hours."]}}